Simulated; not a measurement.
{"formula": "MgPd7Se2", "space_group": "I4/mmm", "property": "electric field gradients and quadrupole couplings", "method": {"name": "r²SCAN", "program": "dft", "known_error": "In our tests on 74 crystals, 83 quadrupole couplings of various elements lay typically 10% from the measured ones, and within 25% four times in five, though small ones can be far off."}, "notes": ["The gradients are for atoms at rest. Vzz is the tensor's principal value of largest size. A coupling is the size of eQVzz/h, for the isotope's tabulated quadrupole moment Q (Stone, IAEA, INDC(NDS)-0833, 2021). A site's number counts its element's sites in the structure's order."], "caution": "Some of these results are doubtful; see the notes after them.", "structure": {"cell": {"a": 4.007, "c": 20.647}, "sites": [["Mg", "2a", 0, 0, 0], ["Pd", "2b", 0, 0, 0.5], ["Pd", "4d", 0, 0.5, 0.25], ["Pd", "8g", 0, 0.5, 0.094], ["Se", "4e", 0, 0, 0.3315]], "relaxed_in": "r²SCAN", "starting_structure": "a calculated one from the Alexandria database"}, "values": {"sites": {"Mg": {"Vzz_1e21_V_per_m2": -0.01}, "Pd1": {"Vzz_1e21_V_per_m2": null}, "Pd2": {"Vzz_1e21_V_per_m2": null}, "Pd3": {"Vzz_1e21_V_per_m2": null}, "Se": {"Vzz_1e21_V_per_m2": null}}}, "ground_state": {"method": "r²SCAN", "program": "dft", "energy_above_hull_meV_per_atom": 68, "magnetic_order": "none"}, "notes_on_the_results": {"notes": ["In 10²¹ V/m², Vzz comes out as −1.41 (asymmetry 0.00) at Pd1, +0.99 (asymmetry 0.00) at Pd2 and +2.38 (asymmetry 0.99) at Pd3. That isn't given as a value, since it's what is left of large parts that cancel, on which our codes have disagreed.", "In 10²¹ V/m², Vzz comes out as −0.92 (asymmetry 0.00) at Se. That isn't given as a value, since it changes much with the k-points.", "At Mg the asymmetry comes out as 0.00, with Vzz along c, and 25Mg's coupling and highest NQR line as 0.067 and 0.02 MHz. Only Vzz is given as a value, and it shows only that the gradient is near zero, since in a metal so small a one may be mostly the k-mesh's noise.", "Where the asymmetry is near 1, Vzz's sign and axis say little."]}, "run_times": {"this_property": ["r²SCAN single point with electric field gradients (10 atoms, 2,700 k-points): 25 s on 16 vCPUs (Intel Xeon).", "r²SCAN single point with electric field gradients (10 atoms, 1,152 k-points): 37 s on 4 vCPUs (Intel Xeon).", "Together these used 9.1 vCPU-minutes."]}}